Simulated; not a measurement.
{"formula": "Na6CdBr6Cl2", "space_group": "Fm-3m", "property": "band gap", "method": {"name": "HSE06, without phonons or spin–orbit coupling, but for the values that name the coupling", "program": "dft"}, "values": {"band_gap_eV": 4.58, "gap_type": "direct", "valence_top_at": "Γ", "conduction_bottom_at": "Γ", "least_direct_gap_eV": 4.58, "band_gap_with_spin_orbit_eV": 4.55}, "structure": {"cell": {"a": 11.565}, "sites": [["Na", "24d", 0, 0.25, 0.25], ["Cd", "4a", 0, 0, 0], ["Br", "24e", 0.2414, 0, 0], ["Cl", "8c", 0.25, 0.25, 0.25]], "relaxed_in": "r²SCAN+rVV10", "starting_structure": "a calculated one, made by putting other elements into a structure from the Materials Project or the Crystallography Open Database and relaxing it with the learned potential PET-OMat"}, "ground_state": {"method": "r²SCAN+rVV10", "program": "dft", "energy_above_hull_meV_per_atom": 9, "band_gap_eV": 3.93, "magnetic_order": "none"}, "notes_on_the_results": {"notes": ["The gap with spin–orbit coupling is HSE06's, less the 0.03 eV that the coupling takes from the gap in r²SCAN on this structure."], "on_the_method": {"known_error": "In our tests on ten ionic halides to which it gave 4 to 6 eV, HSE06 was 1.1 to 2.6 eV narrower than the measured band gap."}}, "run_times": {"this_property": ["HSE06 single point with band energies (15 atoms, 16 k-points, bands at 2 k-points): 16 s on 16 vCPUs (Intel Xeon).", "r²SCAN single point, 2 runs (15 atoms): 8 s (3×3×3 k-mesh) and 9 s (5×5×5 k-mesh) on 4 vCPUs (Intel Xeon).", "r²SCAN single point with band energies, 2 runs (15 atoms, 3×3×3 k-mesh): 8 s (bands at 2 k-points) and 13 s (bands at 22 k-points) on 4 vCPUs (Intel Xeon).", "r²SCAN+SOC single point with band energies (15 atoms, 3×3×3 k-mesh, with a search for the band edges over many further k-points): 8 s on 16 vCPUs (Intel Xeon).", "Together these used 8.9 vCPU-minutes.", "Of these, the runs added for a study of the band edges with spin–orbit coupling (methods run: r²SCAN, r²SCAN+SOC) used 4.7 vCPU-minutes.", "A calculation may also rest on runs that weren't added for it."]}}